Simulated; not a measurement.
{"material": "amorphous Ta₇₉Ga₂₁ oxide", "nominal_atomic_percent": {"Ga": 6.38, "O": 69.6, "Ta": 24.01}, "how_its_cells_were_made": "The learned potential PET-MAD-S 1.6 cooled 6 melts of about 99 atoms (starting temperature 4100 to 4400 K) at 90 to 96 K/ps, with its pressure corrected to DFT's, to 45% of their starting temperature, and then to 300 K in a few ps. VASP, in r²SCAN+rVV10 without spin, then relaxed each glass's atoms and volume at 0 K. Springs kept the hot anions from pairing. So fast a quench leaves more disorder than a real glass has, and the composition may really crystallise or unmix.", "cell": "Number 1 of 6. One cell's values scatter about the glass's.", "atoms_in_the_cell": {"Ga": 6, "O": 69, "Ta": 24}, "structure": {"method": "A learned potential's quench, last relaxed in r²SCAN+rVV10 by our DFT code.", "cubic_cell_side_angstrom": 10.915, "positions_angstrom": {"Ga": [[8.77, 5.27, 10.69], [8.4, 6.97, 2.76], [0.48, 6.0, 8.91], [9.87, 9.08, 3.78], [0.14, 5.07, 1.31], [0.99, 2.72, 2.7]], "O": [[6.42, 1.5, 10.09], [3.0, 9.35, 2.55], [4.65, 4.87, 4.4], [3.31, 7.67, 0.74], [1.15, 6.2, 2.3], [6.48, 7.73, 8.17], [5.26, 0.25, 1.8], [3.6, 0.16, 4.05], [0.44, 9.04, 2.78], [9.11, 5.97, 1.44], [5.99, 6.32, 0.05], [2.92, 7.25, 4.08], [6.95, 9.85, 9.48], [0.63, 7.88, 8.7], [9.19, 4.82, 4.66], [10.62, 5.24, 10.41], [10.07, 10.48, 4.84], [3.78, 2.22, 2.76], [9.91, 5.8, 7.55], [2.92, 8.37, 7.93], [1.59, 1.03, 2.25], [2.22, 9.54, 5.66], [6.6, 2.12, 7.42], [6.36, 8.8, 0.93], [1.2, 1.69, 9.7], [7.01, 6.13, 3.57], [10.76, 2.21, 4.15], [8.8, 0.56, 9.0], [4.99, 1.82, 5.4], [8.81, 1.86, 5.43], [10.56, 1.93, 7.45], [1.72, 10.31, 8.85], [4.63, 8.6, 6.05], [7.97, 6.29, 9.43], [8.62, 8.4, 10.64], [1.48, 4.59, 8.21], [4.51, 0.11, 8.56], [3.52, 1.69, 0.3], [9.8, 7.22, 3.97], [7.86, 0.3, 1.09], [10.35, 3.74, 2.4], [4.59, 5.61, 8.6], [3.03, 10.25, 0.05], [8.17, 3.56, 10.75], [10.83, 10.42, 7.23], [3.42, 2.41, 8.47], [0.26, 7.84, 6.03], [4.54, 7.97, 9.59], [7.01, 0.29, 3.98], [0.94, 5.39, 5.34], [8.12, 2.44, 2.38], [1.73, 1.32, 5.58], [2.25, 3.66, 3.93], [3.23, 3.65, 6.17], [5.44, 8.97, 3.59], [7.03, 3.26, 4.51], [3.94, 5.34, 1.57], [8.29, 8.88, 2.76], [5.64, 3.29, 1.21], [6.88, 10.7, 6.68], [3.64, 4.21, 10.28], [3.27, 6.11, 6.58], [5.89, 6.34, 6.33], [0.98, 8.36, 0.29], [2.34, 6.5, 9.78], [8.48, 7.29, 6.14], [7.48, 4.64, 6.66], [1.71, 3.71, 1.25], [10.46, 10.6, 10.57]], "Ta": [[6.56, 9.99, 2.53], [3.27, 2.09, 4.73], [9.03, 3.13, 3.85], [6.33, 0.54, 8.43], [1.2, 8.96, 7.13], [1.69, 7.95, 1.99], [8.61, 10.28, 10.57], [10.8, 0.63, 8.87], [3.68, 9.1, 4.48], [6.86, 1.36, 5.6], [2.97, 0.89, 9.57], [6.43, 5.05, 4.93], [10.71, 1.06, 5.74], [6.76, 7.92, 10.22], [3.64, 3.53, 1.22], [2.8, 5.42, 4.87], [3.24, 4.24, 8.04], [4.61, 7.39, 7.54], [2.43, 8.5, 9.96], [4.11, 6.12, 10.69], [7.71, 6.28, 7.46], [10.18, 6.21, 5.64], [7.12, 2.34, 0.73], [3.3, 0.3, 1.92]]}}, "density": {"method": "The volume that VASP's r²SCAN+rVV10 gave after the learned potential's quench.", "known_error": "It was 4% from the measured density (root mean square) in 45 oxide glasses and dense films.", "g_per_cm3": 7.49}, "thermal_conductivity": {"method": "Calculated by the harmonic theory of Allen and Feldman, in r²SCAN+rVV10 without spin, by our plane-wave PAW DFT code. That relaxed the cell's atoms again at its volume, to 0.003 eV/Å, and found its force constants by perturbation theory, at 500 eV and Γ. They were interpolated to 4×4×4 wavevectors, with the long-ranged forces of the Born charges. A mode's diffusivity sums its couplings to the others by the heat flux, and we gave that sum's delta function a Gaussian's standard deviation of 1.1 meV, which is four spacings of the lower half of the modes. The modes have Bose–Einstein statistics, and the structure is frozen at every temperature. Anharmonicity, the long free paths of sound waves, any electrons' heat and a film's interfaces are left out.", "known_error": "It usually reads low, and it failed its check on films. For about 55 bulk oxide glasses at room temperature, it gave a median 0.8 of the measured value, and 0.65 to 1.1 for eight in ten. About a quarter of those were measured as diffusivities, which we multiplied by our own heat capacities. For 19 oxide and nitride films the median was 0.8 too, but that range was 0.5 to 1.6, and it predicted the changes between one laboratory's films no better than assuming none. In–Zn and In–Ga–Zn oxides read 0.45 to 0.75, and no oxide of Hf or Zr could be checked. Other temperatures are nearly unchecked, and the cold values can be much lower still, as Si₃N₄'s was at 100 K.", "at_300_k_w_per_m_k": 0.737, "along_x_y_and_z_at_300_k_w_per_m_k": [0.744, 0.72, 0.748], "by_temperature_w_per_m_k": {"100 K": 0.374, "150 K": 0.509, "200 K": 0.608, "250 K": 0.682, "300 K": 0.737, "400 K": 0.809, "500 K": 0.852, "600 K": 0.878}}, "dielectric_response": {"method": "Perturbation theory in r²SCAN+rVV10 by our DFT code, on a shifted 2×2×2 mesh, with the ions' part from the harmonic modes at Γ. One soft mode can dominate that part in a cell.", "known_error": "These weren't themselves checked against measurements. In 356 oxide cells both constants were a median 2% above those of a method in VASP, whose static constant erred by about 25% against measured oxides. That one was 1.6 to 1.8 times too high for five of nine films with much La or Zr, and only 0.4 to 0.6 of the four highest measured constants, those of Nb₂O₅, SrTa₂O₆, LaLuO₃ and a bismuth borate.", "electronic_dielectric_constant": 4.3, "static_dielectric_constant": 19.9, "mean_born_charges_e": {"Ga": 3.41, "O": -2.42, "Ta": 6.09}}, "run_times": ["r²SCAN+rVV10 relaxation, perturbation theory with a field and Allen–Feldman sums in our DFT code (99 atoms): 681 s on 16 vCPUs (AMD EPYC)."]}